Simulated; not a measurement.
{"formula": "La2Rh3Al9", "space_group": "Cmcm", "property": "Bader charges", "method": {"name": "r²SCAN, with Bader's analysis of the density", "program": "our DFT code", "known_error": "In our tests on over 100 crystals, our DFT code's and VASP's mean charges of an element differed by 0.01 e in the median, and by about 0.3 e at most, in perchlorates, where our DFT code's match a calculation with all the electrons."}, "notes": ["Sites are numbered by element in the order of the structure's list, and are given only where an element's atoms differ by 0.05 e or more.", "A Bader charge is not an oxidation state: in a salt it's usually smaller, and in an alloy it also counts how the atoms share the space.", "Our own script averages the atoms' charges, and gives any maximum of the density on a bond between two like atoms of a non-metal or metalloid to those atoms.", "Electrons between the atoms, as in an electride, count as an atom's unless the density has a maximum there."], "structure": {"cell": {"a": 13.163, "b": 7.738, "c": 9.626}, "sites": [["La", "8g", 0.1611, 0.167, 0.25], ["Rh", "4a", 0, 0, 0], ["Rh", "8e", 0.3293, 0, 0], ["Al", "4c", 0, 0.8658, 0.25], ["Al", "8f", 0, 0.3346, 0.0362], ["Al", "8g", 0.1027, 0.5573, 0.25], ["Al", "16h", 0.1659, 0.1702, 0.5733]], "relaxed_in": "r²SCAN", "starting_structure": "a calculated one from the Materials Project"}, "values": {"mean_charges_e": {"La": 1.23, "Rh": -3.72, "Al": 0.97}, "charges_of_unlike_sites_e": {"Al1": 0.64, "Al2": 1.25, "Al3": 0.7, "Al4": 1.04}, "mean_basin_volumes_Å3": {"La": 21.3, "Rh": 32.3, "Al": 11.7}}, "ground_state": {"method": "r²SCAN", "program": "our DFT code", "energy_above_hull_meV_per_atom": 0, "magnetic_order": "none"}, "run_times": {"this_property": ["Our DFT code, r²SCAN single point with Bader charges (28 atoms, 180 k-points): 41 s on 16 vCPUs (AMD EPYC)."]}}